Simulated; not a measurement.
{"formula": "Hg2TcF6", "space_group": "P-1", "property": "effective masses", "method": {"name": "r²SCAN without spin–orbit coupling or phonons, as the bare bands' conductivity masses, averaged over each edge's carriers at 300 K", "program": "The DFT code and BoltzTraP2 26.3.1", "known_error": "We have no test on magnets or on bands as narrow as its holes', whose masses depend strongly on the functional, and whose real carriers often hop as small polarons."}, "notes": ["A carrier's mass is the harmonic mean over directions.", "The distance to the next band is the least at one k-point, among the states within 0.1 eV of the edge.", "Spin–orbit coupling on its heavy atoms can change the masses markedly.", "The moments are held in their order, which a real crystal may have lost at 300 K. Another order, even of nearly the same energy, can halve or double a heavy mass.", "Values are capped at 50 mₑ. A heavier mass is only rough, and the interpolation's noise can make it far too light.", "The magnetic cell is 4 times as large as the crystal's primitive cell. That folds the bands, so the next band can be the same one, brought from another wavevector.", "The remaining notes are on the crystal's structure and ground state.", "r²SCAN can choose the wrong magnetic order, or give one to a crystal that really has none."], "caution": "Some of these results are doubtful; see the notes after them.", "structure": {"cell": {"a": 4.99, "b": 5.192, "c": 5.89, "alpha": 101.87, "beta": 100.11, "gamma": 95.6}, "sites": [["Hg", "2i", 0.422, 0.383, 0.6503], ["Tc", "1a", 0, 0, 0], ["F", "2i", 0.0738, 0.668, 0.8231], ["F", "2i", 0.2038, 0.9402, 0.2921], ["F", "2i", 0.3295, 0.1945, 0.9391]], "relaxed_in": "r²SCAN", "starting_structure": "a calculated one from the Alexandria database"}, "values": {"electron_mass_mₑ": 0.76, "electron_masses_by_direction_mₑ": {"at 9° from [11−1]": 0.37, "at 20° from [011]": 1.4, "at 21° from the normal to the bc plane": 2.0}, "electron_density_of_states_mass_mₑ": 0.96, "effective_density_of_conduction_states_at_300_K_per_cm3": 2.4e+19, "distance_to_the_next_conduction_band_of_its_spin_eV": 0.36, "hole_mass_mₑ": 4.4, "hole_masses_by_direction_mₑ": {"at 8° from [111]": 1.8, "at 19° from a": 8.8, "at 7° from [01−1]": "over 50"}, "hole_density_of_states_mass_mₑ": 4.0, "effective_density_of_valence_states_at_300_K_per_cm3": 2e+20, "distance_to_the_next_valence_band_of_its_spin_eV": 0.09}, "ground_state": {"method": "r²SCAN", "program": "dft", "energy_above_hull_meV_per_atom": 0, "magnetic_order": "antiferromagnetic", "kind_of_order_is_decided_in_this_method": false}, "notes_on_the_results": {"notes": ["Holes: 1.77 mₑ at 8° from [111], 8.83 at 19° from a and 270 at 7° from [01−1], with a harmonic mean of 4.41. Their density-of-states mass, with all bands and valleys, is 3.99 mₑ. At the edge's own wavevector, the next band of its spin lies 0.12 eV lower. Among the states within 0.1 eV of the edge, that vertical distance falls to about 0.09 eV.", "The gap of these bands, 1.64 eV, is well under HSE06's, 2.90, so their edges may be other states than the real ones, or have other shapes.", "The remaining notes are on the crystal's structure and ground state.", "The crystal's relaxation began in space group C2/m with 9 atoms in the primitive cell, and didn't keep that symmetry.", "The pattern of the opposed spins is in doubt, since the order that was lowest in rougher runs seems to lack a change of structure by which the ground state gained.", "Without a U, the gap in r²SCAN of a compound with moments on an open d shell can be several times too narrow."]}, "run_times": {"this_property": ["r²SCAN single point with band energies, 5 runs (36 atoms, 288 k-points, spin-polarised): from 2.1 min (bands at 62 k-points) to 9.4 min (bands at 320 k-points) on 16 vCPUs, summing to 32 min.", "BoltzTraP2, band interpolation and Boltzmann transport (36 atoms, 12 bands, 576 irreducible k-points): 10 s on 4 vCPUs (AMD EPYC).", "Together these used 8.4 vCPU-hours."]}}